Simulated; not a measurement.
{"formula": "Ba2NbSbO6", "space_group": "Pmmn", "property": "large polarons", "method": {"name": "r²SCAN, by Fröhlich's model and Feynman's solution of it, from the band masses, the Born charges and the vibrations at Γ", "program": "dft", "known_error": "In our tests on six simple semiconductors and halides, the electrons' coupling lay within 20% of the value that follows from measurements in five (listed by Devreese, arXiv:cond-mat/0004497) and was half of it in CuCl (whose measured phonon we took from memory), and holes, edges of d or f bands and compounds of Pb, Bi or Po weren't tested."}, "notes": ["Spin–orbit coupling is left out. Where an edge is made of the levels of Sb, other than s levels, it can change that carrier's mass severalfold, and the other values change with the mass.", "Masses are in electron masses, at the polar phonons' energy from each band edge, and α is the Fröhlich coupling. The model leaves out short-range forces, which can trap a carrier whatever its α.", "Here k is in the reciprocal vectors of the cell that is given.", "The remaining notes are on the crystal's structure and ground state.", "The gap in r²SCAN is typically 20 to 30% too narrow, by our tests."], "caution": "Some of these results are doubtful; see the notes after them.", "values": {"electron_frohlich_coupling": null, "electron_polaron_binding_meV": null, "electron_polaron_mass_m_e": null, "hole_frohlich_coupling": null, "hole_polaron_binding_meV": null, "hole_polaron_mass_m_e": null, "mean_longitudinal_polar_phonon_meV": null}, "structure": {"origin_choice": 2, "cell": {"a": 6.048, "b": 8.28, "c": 6.477}, "sites": [["Ba", "4e", 0.25, 0.5066, 0.2396], ["Nb", "2a", 0.25, 0.25, 0.769], ["Sb", "2b", 0.25, 0.75, 0.7797], ["O", "4e", 0.25, 0.0149, 0.8211], ["O", "4f", 0.0164, 0.25, 0.5835], ["O", "4f", 0.5004, 0.25, 0.0215]], "relaxed_in": "r²SCAN", "starting_structure": "a calculated one from the Alexandria database"}, "ground_state": {"method": "r²SCAN", "program": "dft", "energy_above_hull_meV_per_atom": 90, "magnetic_order": "none"}, "notes_on_the_results": {"notes": ["A vibration at Γ is imaginary, at 101i cm⁻¹, so the crystal would distort. That vibration's kinetic energy is 95% O.", "ε∞ is 4.75. What follows is for the undistorted crystal, and leaves out any vibration that stays imaginary with the long wave's own field. By the others, 1/ε∞ − 1/ε₀, as a mean over directions, is 0.204. The longitudinal polar modes that screen most lie between 16 and 92 meV. One mean stands for them only roughly. Of all this, only ε∞ counts as a value.", "Electrons, at the zone-boundary point k = (0, 0, 0.5): the conductivity mass is 0.97, and α uses ⟨√m⟩² = 1.1. Summed over the polar modes, α is 4.31, and with a mean phonon of 42 meV the length √(ħ/2mω) is 9.0 Å. The polaron is bound by 194 meV, and its mass is 3.5. With the band's anisotropy, the coupling is taken to add to the polaron's mass as α = 4.86 would in a round band. By direction and band, the masses run from about 0.51 to 2.6 or more, so one mass stands for them only roughly. None of these numbers for the electrons counts as a value, since the crystal would distort.", "Holes, at the zone-boundary point k = (0, 0, 0.5): the conductivity mass is 0.73, and α uses ⟨√m⟩² = 0.77. Summed over the polar modes, α is 3.45, and with a mean phonon of 45 meV the length √(ħ/2mω) is 10.5 Å. The polaron is bound by 161 meV, and its mass is 1.7. None of these numbers for the holes counts as a value, since the crystal would distort."]}, "run_times": {"this_property": ["r²SCAN DFPT Γ-point phonons, permittivity and Born charges with their ground state (20 atoms, 54 k-points, further k-points of its own for the field's response): 1.7 min on 16 vCPUs (Intel Xeon).", "r²SCAN single point with band energies (20 atoms, 36 k-points, bands at 56 k-points): 14 s on 16 vCPUs (Intel Xeon).", "Together these used 31 vCPU-minutes."]}}